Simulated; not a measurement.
{"property": "capture of carriers at a defect's level", "host": "monoclinic HfO₂", "formula": "HfO2", "space_group": "P2_1/c", "defect": "S on a site of O next to Ti on a site of Hf", "symbol": "S_O–Ti_Hf", "level": "(-1/-2)", "lies_on": "site 2 of O's 2 kinds (3 Hf at a mean 2.08 Å in the crystal)", "method": "Every value is calculated by DFT, and not measured, in our plane-wave PAW DFT code. Each is under its method's name: the screened hybrid HSE06; DD-r²SCAN, which is r²SCAN with a share of 1/ε∞ = 0.22 of unscreened exact exchange; the middle-range hybrid HISS; or plain r²SCAN, whose gap is too narrow. The cell has 144 sites, on r²SCAN's lattice, with one mean-value k-point and smooth cutoffs centred on 510 eV (HSE06 and HISS) and 540 eV (DD-r²SCAN and r²SCAN). Each charge's start came from a search of many sites, shapes and spins in r²SCAN and HSE06, on an earlier build. HSE06 relaxed those starts. To find two states that a downhill path joins, one charge's structure is then given the other charge and relaxed. Each method relaxed both states at those spins, and followed each along the line through the minima, with closed shells kept unpolarised. Lower electronic states were searched for at both minima's structures, and not at the other points. The points take a looser SCF tolerance than the default, which moved a test's energy by under 0.2 meV. Where the carrier leaves its orbital on the defect, the difference of the two curves is extended as a straight line. Levels have Kumagai and Oba's correction (Phys. Rev. B 89, 195205), and count from that method's own band edges. The ions beyond the cell are added, as a second vibration that a point charge displaces, to the relaxation energies, Huang–Rhys factors, light, barriers and cross-sections. Cross-sections follow Alkauskas, Yan and Van de Walle (Phys. Rev. B 90, 075202), on each method's anharmonic curves. All take HSE06's electron–phonon coupling with the bands within 26 meV of the edge, uncorrected for the cell's charge, and a point charge's Sommerfeld factor at HSE06's harmonic mean mass. That analysis is by our own code. There is no spin–orbit coupling, dispersion term, vibrational entropy or narrowing of the gap by vibrations.", "lab_check": {"result": "This kind missed most of the marks that were set before it was compared with measurements. Only its levels passed. The figures are HSE06's, mostly for Si, Ge and GaN, and no gate oxide or silicon nitride was checked.", "levels": "Passed in HSE06 and DD-r²SCAN, and missed in the other two. 55 of 57 were found, and missed by 0.13 eV on average (10% of the gap), and by up to 0.67. DD-r²SCAN's missed by 0.13, HISS's by 0.18 and r²SCAN's by 0.28. Differences within a host missed by 0.14 eV, which is 90% of their mean size, though those over 0.2 eV had the right sign in 93% of pairs. The only three in oxides (Ga₂O₃ and ZnO) were all about 0.4 eV too shallow (34 to 71% of their depth). HSE06's gaps of GaN and AlN are 8% too narrow, and the other hybrids' 5 to 16% too wide. Oxides' gaps may be further off.", "relaxation_energies": "Missed. 20 were too large by 0.17 eV on average (53% of the measured mean), as an offset and not a factor, and the other hybrids' were larger still. In GaN about 0.07 eV of that comes from how the measured ones are defined. Changes within a host were good to 28%, and those over 0.1 eV had the right sign in 96% of pairs. Ten phonon energies were 37% too low, largely as they leave out the ions beyond the cell.", "light": "Missed. All 16 energies were too low, by 0.45 eV on average (17%; DD-r²SCAN's missed by 12% and HISS's by 11%) and by up to 1.3 in ZnO, though changes over 0.2 eV within a host all had the right sign. Ten widths in GaN were within 11% on average, but their order was unreliable.", "cross_sections": "Missed badly. 30 of 44 got a value. The 16 that release under three times their relaxation energy were off by a median factor of 10, and by up to 10⁵. The other 14 were off by a median factor of about 6,000, and by up to 10¹⁰ or more, nearly all too low, as were all 7 at attractive centres.", "barriers": "Missed. The cross-sections' own had a value for only 11, which missed by 0.02 eV on average, or as much as their size. Of the 16 classical barriers on the curves, 8 were under 0.1 eV, and the rest were 0.12 to 2.3 eV. So a high barrier or a small cross-section here doesn't show that the real capture is slow."}, "known_error": "A random sample, of 69 levels of 25 defects, was repeated in HSE06 in a cell about twice as large, at one k-point. In gaps over 2 eV the levels moved by 0.3% of the gap on average, the relaxation energies by 1.5% of their mean and the barriers by 5% of theirs. In narrower gaps those were 1.3%, 7% and 27%, the last mostly in a few cases. Cross-sections typically moved under twofold, but at worst by over 10⁵ (in Ge). By the later, fuller set of those repeats, about one in nine distances between the minima, and one in seven Huang–Rhys factors, moved by 10% or more. Searching 26 crossings in all coordinates changed their barriers by about 20% of their mean, and lowered 5 by over 0.1 eV. In a small cell, VASP's HSE06 repeated 172 sums of the two relaxation energies to 0.3% of their mean in the wider gaps, and to 0.5% in the narrower. In one more it ended in another electronic state, and was 55% higher. A barrier that rests on an extended curve is rough. Searching 61 defects again, with three times the random moves, found a lower state at 7 of their 183 stable charges (4%).", "definitions": "Q is the mass-weighted distance along the straight line from the higher charge's minimum (x = 0) to the lower's (x = 1). A charge's relaxation energy is its energy at the other's structure above its own minimum. Its phonon energy is from the cell's curvature along Q about that minimum, and its Huang–Rhys factor counts the phonons in its relaxation. A barrier on the curves is the least classical energy at which the two states meet, with the carrier at its band's edge. Tunnelling or a crossing off the line can make a real activation energy far lower, and a repulsive centre's field adds to it. Marcus's is (released − λ)²/4λ, for the mean relaxation energy λ, where the two are within twofold. A capture is inverted if it releases more than the final charge's relaxation energy. Light's energies are vertical ones, between the level and that band's edge. They're given where they lie in the gap and both charges keep the carrier on the defect, and don't show that it glows. A width is at half height, for a Gaussian. It takes one vibration along the line for all those in the cell, and so is narrower than they would give wherever soft and stiff ones both take part. A cross-section is for direct capture by many phonons alone, into one final structure, and is the coefficient over √(3kT/m), with the density-of-states mass. It leaves out capture through excited or hydrogen-like states, other vibrations, Auger capture and light, so a real one can be far larger. The carrier is taken to be in its band, though many oxides trap holes by themselves. A host's atom between the sites, with an empty site beside it, has sometimes just swung aside by about 1 Å, with its bonds whole. A small v is a vacancy.", "notes_with_values_in_HSE06_unless_they_name_another_method": ["In this host HSE06 traps a hole with no defect, about 0.11 eV from its band's edge. So a defect binds one only by as much as its level is deeper than that.", "Some of these results are doubtful; see the notes after them."], "band_gap_eV": {"HSE06": 5.72, "DD-r²SCAN": 6.58, "HISS": 6.58, "r²SCAN": 4.59}, "level_above_valence_band_eV": {"HSE06": 5.09, "DD-r²SCAN": 5.47, "HISS": 5.67, "r²SCAN": 4.24}, "distance_between_the_minima_u½Å": {"HSE06": 1.37, "DD-r²SCAN": 1.4, "HISS": 1.41, "r²SCAN": 1.24}, "longest_move_of_an_atom_Å": {"HSE06": 0.1, "DD-r²SCAN": 0.1, "HISS": 0.11, "r²SCAN": 0.09}, "part_of_each_relaxation_energy_from_ions_beyond_the_cell_eV": 0.28, "states": [{"charge": -1, "net_spin_μB": 1, "structure_in_HSE06": "One S lies 0.67 Å from a 3-fold site of O, with 1 Ti at 2.30 Å, 2 Hf at 2.37 to 2.52 Å and 8 O at 2.66 to 3.06 Å. One Ti lies on a 7-fold site of Hf, with 6 O at 2.08 to 2.25 Å and 1 S at 2.30 Å. Those two atoms are 2.30 Å apart.", "relaxation_energy_eV": {"HSE06": 0.8, "DD-r²SCAN": 0.84, "HISS": 0.9, "r²SCAN": 0.68}, "phonon_energy_meV": {"HSE06": 49, "DD-r²SCAN": 50, "HISS": 52, "r²SCAN": 47}, "Huang_Rhys_factor": {"HSE06": 14.0, "DD-r²SCAN": 15.0, "HISS": 15.0, "r²SCAN": 12.0}}, {"charge": -2, "net_spin_μB": 2, "structure_in_HSE06": "One S lies 0.69 Å from a 3-fold site of O, with 1 Ti at 2.33 Å, 3 Hf at 2.36 to 3.06 Å and 8 O at 2.68 to 3.05 Å. One Ti lies on a 7-fold site of Hf, with 6 O at 2.16 to 2.30 Å and 1 S at 2.33 Å. Those two atoms are 2.33 Å apart. Only an atom's twelve nearest neighbours are counted, and others may be as near as the last.", "relaxation_energy_eV": {"HSE06": 0.75, "DD-r²SCAN": 0.8, "HISS": 0.86, "r²SCAN": 0.61}, "phonon_energy_meV": {"HSE06": 46, "DD-r²SCAN": 47, "HISS": 49, "r²SCAN": 43}, "Huang_Rhys_factor": {"HSE06": 14.0, "DD-r²SCAN": 14.0, "HISS": 15.0, "r²SCAN": 11.0}}], "electron_capture": {"reaction": "S_O–Ti_Hf(-1) + e⁻ → S_O–Ti_Hf(-2)", "centre": "repulsive", "energy_released_eV": {"HSE06": 0.63, "DD-r²SCAN": 1.11, "HISS": 0.9, "r²SCAN": 0.34}, "barrier_on_the_curves_eV": {"HSE06": 0.01, "DD-r²SCAN": 0.03, "HISS": 0.0, "r²SCAN": 0.03}, "Marcus's_barrier_eV": {"HSE06": 0.01, "DD-r²SCAN": 0.03, "HISS": 0.0, "r²SCAN": 0.03}, "emitted_light_eV": {"DD-r²SCAN": 0.31}, "absorbed_light_that_frees_the_carrier_eV": {"HSE06": 1.42, "DD-r²SCAN": 1.96, "HISS": 1.8, "r²SCAN": 1.02}, "direct_multiphonon_cross_section_at_300_K_cm²": {"HSE06": 2.5e-17, "DD-r²SCAN": 1.6e-17, "HISS": 3e-17, "r²SCAN": 9.5e-18}, "its_range_among_the_hybrids_in_decades": 0.3, "in_HSE06": {"coupling_eV_per_u½Å": 0.025, "coupling_taken_at": "S_O–Ti_Hf(-2)", "Sommerfeld_factor_at_300_K": 0.009, "coefficient_at_300_K_cm³_per_s": 2.3e-10, "cross_section_cm²": {"150 K": 6.7e-18, "450 K": 4e-17}, "its_activation_energy_near_300_K_eV": 0.04}}, "hole_capture": {"reaction": "S_O–Ti_Hf(-2) + h⁺ → S_O–Ti_Hf(-1)", "centre": "attractive", "energy_released_eV": {"HSE06": 5.09, "DD-r²SCAN": 5.47, "HISS": 5.67, "r²SCAN": 4.24}, "barrier_on_the_curves_eV": {"HSE06": "over 2.5", "DD-r²SCAN": "over 2.5", "HISS": "over 2.5", "r²SCAN": "over 2.5"}, "Marcus's_barrier_eV": {"HSE06": "over 2.5", "DD-r²SCAN": "over 2.5", "HISS": "over 2.5", "r²SCAN": "over 2.5"}, "emitted_light_eV": {"HSE06": 4.3, "DD-r²SCAN": 4.62, "HISS": 4.78, "r²SCAN": 3.56}, "its_width_at_0_K_eV": {"HSE06": 0.52, "DD-r²SCAN": 0.53, "HISS": 0.55, "r²SCAN": 0.48}, "absorbed_light_that_frees_the_carrier_eV": {"DD-r²SCAN": 6.27, "HISS": 6.54}, "doubts_on_the_cross_section": "In HSE06 the capture releases over three times its relaxation energy, where one vibration gives far too little, and other routes usually take over. An attractive centre often captures much faster through its hydrogen-like states.", "direct_multiphonon_cross_section_at_300_K_cm²": {"HSE06": "under 1e-24", "DD-r²SCAN": "under 1e-24", "HISS": "under 1e-24", "r²SCAN": "under 1e-24"}, "in_HSE06": {"coupling_eV_per_u½Å": 0.0077, "coupling_taken_at": "S_O–Ti_Hf(-1)", "Sommerfeld_factor_at_300_K": 30.0}}, "agreement_between_methods": {"the_level_lies": {"in the gap's upper half": "HSE06, DD-r²SCAN, HISS and r²SCAN"}, "the_lower_barrier_on_the_curves_is": {"the electron's": "HSE06, DD-r²SCAN, HISS and r²SCAN"}, "the_electron's_capture_is": {"not inverted": "HSE06 and r²SCAN", "inverted": "DD-r²SCAN and HISS"}, "the_hole's_capture_is": {"inverted": "HSE06, DD-r²SCAN, HISS and r²SCAN"}, "range_of_λ_among_the_hybrids_as_percent_of_its_mean": 13}, "atoms_in_HSE06": {"orbital_that_takes_the_carrier": "By Löwdin's projections at x = 0.5 and one k-point, which can make like atoms differ, it has 81% on Ti1 (mostly d), and 1% on the half of the atoms that is furthest from the defect.", "bonds_and_near_distances_that_change_most_Å_from_-1_to_-2": ["O3–Ti1 2.107 → 2.203", "O4–Ti1 2.122 → 2.213", "O2–Ti1 2.103 → 2.187", "Hf3–O5 2.264 → 2.183", "O5–Ti1 2.226 → 2.301", "O1–Ti1 2.082 → 2.156"], "columns": "atom | place at x = 0, in Å from the defect's middle | move to x = 1, in Å | moments at x = 0 and 1, in μB | Bader charges likewise", "nearest_atoms": ["S1 | -1.05 -0.44 0.14 | -0.01 0.01 0.01 | 0.02 0.05 | -1.15 -1.19", "Ti1 | 1.05 0.44 -0.14 | 0.04 -0.01 -0.01 | 0.85 1.51 | 2.02 1.62", "O1 | 2.54 1.47 -1.17 | 0.08 0.03 -0.06 | 0.02 0.04 | -1.40 -1.42", "O2 | -0.15 2.04 0.50 | -0.02 0.04 0.01 | 0.02 0.03 | -1.33 -1.34", "O3 | 0.18 0.90 -2.00 | -0.02 0.02 -0.08 | 0.00 0.01 | -1.35 -1.35", "O4 | 2.05 1.34 1.50 | 0.05 0.05 0.07 | 0.01 0.03 | -1.40 -1.42", "O5 | 1.54 -1.17 1.32 | 0.01 -0.07 0.05 | 0.01 0.03 | -1.39 -1.40", "O6 | 1.96 -1.25 -1.32 | 0.03 -0.04 -0.01 | 0.01 0.02 | -1.40 -1.40", "Hf1 | -2.19 -2.50 0.39 | 0.01 0.02 0.00 | 0.01 0.02 | 2.66 2.64", "Hf2 | -1.59 -0.10 -2.30 | 0.02 0.01 0.01 | 0.00 0.01 | 2.69 2.68", "O7 | -3.18 -1.31 -1.33 | -0.02 0.00 0.00 | 0.00 0.00 | -1.41 -1.42", "O8 | -1.48 -1.92 2.43 | -0.01 -0.01 0.01 | 0.00 0.00 | -1.36 -1.36", "Hf3 | 0.39 -2.73 2.49 | 0.01 0.01 0.00 | 0.00 0.01 | 2.77 2.77"]}, "curves_in_HSE06": {"columns": "x | Q in u½Å | the cell's energy in eV above its own minimum, of S_O–Ti_Hf(-1) | of S_O–Ti_Hf(-2). Brackets mark a point that the curve leaves out, as one charge's electrons are changing their state there or before it, and a dash one that wasn't obtained.", "points": ["-2.11 | -2.88 | 2.608 | –", "-1.57 | -2.14 | 1.409 | –", "-1.04 | -1.43 | 0.609 | (1.502)", "-0.52 | -0.71 | 0.146 | (1.045)", "0.00 | 0.00 | 0.000 | 0.466", "0.25 | 0.34 | 0.033 | 0.263", "0.50 | 0.68 | 0.131 | 0.117", "0.75 | 1.03 | 0.292 | 0.029", "1.00 | 1.37 | 0.513 | 0.000", "1.55 | 2.12 | 1.195 | 0.139", "2.14 | 2.93 | 2.228 | 0.597", "2.75 | 3.76 | 3.600 | 1.396", "3.40 | 4.65 | 5.376 | 2.595"]}, "host_crystal": {"primitive_cell_Å": ["5.1136 0.0000 -0.0068", "0.0000 5.1816 0.0000", "-0.8647 0.0000 5.2237"], "supercell_matrix": [[-1, 2, -1], [1, 2, 1], [2, -1, -1]], "nearest_image_Å": 12.4, "means_over_directions_in_r²SCAN": {"optical_permittivity": 4.55, "static_permittivity": 17.6, "mean_longitudinal_optical_phonon_meV": 83}, "masses_of_one_band_and_valley_in_HSE06": {"electron": {"density_of_states": 1.6, "harmonic_mean": 1.3}, "hole": {"density_of_states": 3.1, "harmonic_mean": 2.7}}}, "notes_on_the_results": {"notes_with_values_in_HSE06_unless_they_name_another_method": ["This S_O–Ti_Hf(-1) lies 0.15 eV above the lowest that was found at that charge, and so is metastable. The level between the two charges' lowest states is at 5.24 eV from the valence band's edge."]}, "run_times": ["HSE06 relaxation and search for lower electronic states in our DFT code, 4 runs (144 atoms): 51 to 67 s each on one H100.", "HSE06 in our DFT code: both charges' relaxations, the points of both curves, and the searches for lower electronic states (144 atoms): 373 s on one H100.", "HSE06 relaxation of the perfect supercell, and band edges in the primitive cell, in our DFT code (144 atoms): 19 s on one H200.", "HSE06 electron–phonon couplings with the band edges in our DFT code (144 atoms): 257 s on one H100.", "DD-r²SCAN in our DFT code: both charges' relaxations, the points of both curves, and the searches for lower electronic states (144 atoms): 506 s on one H100.", "DD-r²SCAN relaxation of the perfect supercell, and band edges in the primitive cell, in our DFT code (144 atoms): 17 s on one H200.", "HISS in our DFT code: both charges' relaxations, the points of both curves, and the searches for lower electronic states (144 atoms): 500 s on one H100.", "HISS relaxation of the perfect supercell, and band edges in the primitive cell, in our DFT code (144 atoms): 49 s on one H200.", "r²SCAN in our DFT code: both charges' relaxations, the points of both curves, and the searches for lower electronic states (144 atoms): 2,217 s on 32 vCPUs (AMD EPYC 9755).", "r²SCAN relaxation of the perfect supercell, and band edges in the primitive cell, in our DFT code (144 atoms): 20 s on 32 vCPUs (AMD EPYC)."]}